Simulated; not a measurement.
{"formula": "LaPt2CuZn", "space_group": "I-4m2", "property": "relaxed structure and formation energy", "method": {"name": "r²SCAN", "program": "our DFT code", "known_error": "On alloys and other crystals with few anions or none in our tests, it missed measured formation enthalpies by 0.05 eV per atom and volumes by 1.5% on average. Its competing phases and elements may have used any of our builds. Put on one zero, their energies agreed within 0.13 meV per atom in nine of ten, but about one magnetic run in fifty ended in another state."}, "notes": ["A learned potential took the relaxation's first steps, and DFT finished it. No distortion of lower symmetry was looked for, except any that an order of spins or orbitals brings, so the crystal may be unstable against one.", "The values with spin–orbit coupling rest on a further run, with no atom moved. All the others leave it out. In our tests on six compounds, our DFT code and VASP differed by 0.01 eV per atom on average in the coupling's effect on the formation energy.", "The hull is built from a list of measured and predicted phases of these elements, in the same method. Most of those were relaxed by a learned potential and then loosely by DFT, which in a few left the potential's cell as it was.", "In our tests the cohesive energies of 22 transition metals missed by 0.4 eV per atom on average, and a compound carries its elements' errors in proportion.", "The states at the Fermi level are averaged over about 0.1 eV.", "The formation energy is relative to double hcp La, fcc Pt, fcc Cu and hcp Zn.", "Our list of phases has no other structure of this formula, so none was compared."], "structure": {"cell": {"a": 4.025, "c": 11.692}, "sites": [["La", "2a", 0, 0, 0], ["Pt", "4e", 0, 0, 0.3855], ["Cu", "2c", 0, 0.5, 0.25], ["Zn", "2d", 0, 0.5, 0.75]], "relaxed_in": "r²SCAN", "before_relaxation": {"source": "a calculated one from the Alexandria database", "space_group": "I-4m2", "cell": {"a": 4.026, "c": 11.956}, "sites": [["La", "2a", 0, 0, 0], ["Pt", "4e", 0, 0, 0.3873], ["Cu", "2c", 0, 0.5, 0.25], ["Zn", "2d", 0, 0.5, 0.75]]}}, "values": {"formation_energy_eV_per_atom": -0.77, "energy_above_hull_meV_per_atom": 56, "cohesive_energy_eV_per_atom": 4.9, "band_gap_eV": 0.0, "states_at_fermi_level_per_eV_per_atom": 0.43, "unenhanced_sommerfeld_coefficient_mJ_per_K2_per_mol_of_atoms": 1.02, "density_g_per_cm3": 11.54, "volume_Å3_per_atom": 18.94, "magnetic_order": "none", "formation_energy_with_spin_orbit_eV_per_atom": -0.743, "band_gap_with_spin_orbit_eV": 0.0, "states_at_fermi_level_with_spin_orbit_per_eV_per_atom": 0.43, "dimensions_of_bonding": 3, "is_polar": false, "nearest_neighbours_Å": {"Pt–Cu": 2.56, "Pt–Zn": 2.56, "La–Pt": 3.15}, "neighbours": {"La": "8 Pt at 3.15 Å, 4 Cu at 3.55 Å, 4 Zn at 3.55 Å and 4 La at 4.03 Å", "Pt": "2 Cu at 2.56 Å, 2 Zn at 2.56 Å, 1 Pt at 2.68 Å and 4 La at 3.15 Å", "Cu": "4 Pt at 2.56 Å, 4 Zn at 2.85 Å and 4 La at 3.55 Å", "Zn": "4 Pt at 2.56 Å, 4 Cu at 2.85 Å and 4 La at 3.55 Å"}, "lowest_mixture_of_other_formulas": [{"formula": "LaPt2Cu3", "space_group": "Cmmm", "share_of_atoms": 0.4, "formation_energy_eV_per_atom": -0.632, "structure_is_by_analogy": true}, {"formula": "LaPt3Zn2", "space_group": "P6/mmm", "share_of_atoms": 0.3, "formation_energy_eV_per_atom": -0.927, "structure_is_by_analogy": true}, {"formula": "La3Pt4Zn4", "space_group": "Immm", "share_of_atoms": 0.183, "formation_energy_eV_per_atom": -0.963, "structure_is_from": "the Materials Project"}, {"formula": "La2Pt3Zn2", "space_group": "Cmcm", "share_of_atoms": 0.117, "formation_energy_eV_per_atom": -1.018, "structure_is_from": "Alexandria"}], "energy_above_that_mixture_meV_per_atom": 56}, "notes_on_the_results": {"notes": ["No lower state came from starting with parallel spins."]}, "run_times": {"relaxation_and_ground_state": ["The learned potential PET-MAD, first guess at the structure, which DFT may not use (5 atoms): 19 s on 4 vCPUs (Intel Xeon).", "Our DFT code, r²SCAN single point, 5 runs (5 atoms): from 7 s (400 k-points, light settings) to 15 s (864 k-points) on 4 vCPUs (AMD EPYC), summing to 56 s.", "Our DFT code, r²SCAN relaxation (5 atoms, 400 k-points, 5 steps): 14 s on 4 vCPUs (AMD EPYC).", "Our DFT code, r²SCAN single point with band energies (5 atoms, 512 k-points, bands at 187 k-points): 22 s on 4 vCPUs (AMD EPYC).", "Our DFT code, r²SCAN single point with density of states (5 atoms, 243 k-points, 1,944-point k-mesh for the density of states): 16 s on 4 vCPUs (AMD EPYC).", "Our DFT code, r²SCAN+SOC single point with density of states (5 atoms, 243 k-points, 1,944-point k-mesh for the density of states): 20 s on 16 vCPUs (AMD EPYC).", "Together these used 14 vCPU-minutes."]}}